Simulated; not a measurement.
{"formula": "RbHCl", "space_group": "P2_1/c", "property": "band gap", "method": {"name": "HSE06, without phonons or spin–orbit coupling, but for the values that name the coupling", "program": "dft"}, "notes": ["Coordinates of k are in the reciprocal axes of the conventional cell."], "structure": {"cell": {"a": 8.511, "b": 4.586, "c": 9.183, "beta": 88.58}, "sites": [["Rb", "4e", 0.1924, 0.2471, 0.1214], ["H", "4e", 0.4695, 0.54, 0.979], ["Cl", "4e", 0.1889, 0.7471, 0.3699]], "relaxed_in": "r²SCAN+rVV10", "starting_structure": "a calculated one from the Alexandria database"}, "values": {"band_gap_eV": 6.63, "gap_type": "indirect, but nearly direct", "valence_top_at": "zone-boundary point k = (0.5, 0, 0)", "conduction_bottom_at": "Γ", "least_direct_gap_eV": 6.65, "least_direct_gap_at": "Γ", "band_gap_with_spin_orbit_eV": 6.59}, "ground_state": {"method": "r²SCAN+rVV10", "program": "dft", "energy_above_hull_meV_per_atom": 55, "band_gap_eV": 5.86, "magnetic_order": "none"}, "notes_on_the_results": {"notes": ["The gap with spin–orbit coupling is HSE06's, less the 0.04 eV that the coupling takes from the gap in r²SCAN on this structure."], "on_the_method": {"known_error": "In our tests on 19 halides to which it gave over 6 eV, HSE06 was 2 eV narrower than the measured gap on average."}}, "run_times": {"this_property": ["HSE06 single point with band energies (12 atoms, 18 k-points, bands at 6 k-points): 12 s on 16 vCPUs (Intel Xeon).", "r²SCAN single point, 2 runs (12 atoms): 7 s (32 k-points) and 14 s (96 k-points) on 4 vCPUs (Intel Xeon).", "r²SCAN single point with band energies (12 atoms, 32 k-points, bands at 86 k-points): 7 s on 16 vCPUs (Intel Xeon).", "r²SCAN single point with band energies (12 atoms, 32 k-points, bands at 20 k-points): 9 s on 4 vCPUs (AMD EPYC).", "r²SCAN+SOC single point with band energies (12 atoms, 32 k-points, with a search for the band edges over many further k-points): 15 s on 16 vCPUs (Intel Xeon).", "Together these used 11 vCPU-minutes.", "Of these, the runs added for a study of the band edges with spin–orbit coupling (methods run: r²SCAN, r²SCAN+SOC) used 7.9 vCPU-minutes.", "A calculation may also rest on runs that weren't added for it."]}}